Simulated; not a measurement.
{"material": "amorphous SiO₂/largely crystalline HfO₂ with an oxide layer of Po, at 10.9×10¹⁴ cations/cm²", "family": "thinner and thicker dipole layers between amorphous silica and largely crystalline hafnia", "design": {"dopant": "Po", "codopant": null, "share": 50, "cations": 12}, "added_cations_1e14_per_cm2": {"Po": 10.88}, "method": "Learned potentials made this structure. NEP89 quenched the two films, and PET-MAD relaxed them, and then, with every mass set to 25 u, melted the middle of the stack at 5000 K, held it at 3200 K for 4.5 ps, cooled it to 1400 K in 9 ps and then to 100 K, and relaxed it. r²SCAN at 500 eV (PAW, Γ point, dipole correction) then relaxed it for up to 12 steps, towards 0.12 eV/Å. Atoms tagged 0 stayed where the potentials put them, and those tagged 2 moved as one body. The undoped stacks' and crystalline oxides' values were calculated beforehand in the DFT code, with the same PAW files. A threshold shift is the vacuum step of a blank, which is the same stack with a layer of HfO₂, less this stack's. The blank's layer has as many cations as this one. What HSE06 adds to the blank is taken from a blank with eight. No cell was tested for whether bonds still join the silica to the hafnia.", "check_against_measurements": "At this dose the method failed its check. With La, Al and Y, mean shifts from the blank were 0.37 V off, where predicting no shift gives 0.29, though the three came out in the measured order. From the stack with no layer, which wasn't the check's zero, they were 0.20 V off. The measured values were interpolated or scaled from other doses, and the other elements and quantities are unchecked at this one. No measured shift was compared for Po.", "limits": "There is no silicon channel, gate metal or fixed charge, and the layer was put at the interface by hand. The potentials have no explicit long-range electrostatics. PET-MAD's energies favour large dipoles more than r²SCAN's do, so it probably exaggerates differences between layers. The slab's free faces can set its gap. The melt's height is fixed by an assumed volume for each oxide, which the added thickness mostly repeats.", "note": "This is one small glass. Its step scatters from glass to glass by 0.6 to 1.2 V, depending on the layer, so only the mean of many is a prediction. A state's shares are as the DFT code divides it among the atoms, and another division would give other shares.", "zero_of_the_shifts": "The blank only adds HfO₂ to HfO₂, which should shift nothing, yet its vacuum step lies 0.41 ± 0.05 V from that of the stack with no layer, for an unknown cause. So the zero of these shifts is unsure by about that much, and those from the blank were mostly more negative than the measured ones.", "threshold_shift_of_all_cells_V": {"mean": -0.994, "standard_error": 0.062, "cells": 125, "mean_from_the_stack_with_no_layer": -0.578}, "r2SCAN": {"vacuum_step_hafnia_less_silica_eV": -1.293, "slab_gap_eV": 3.084, "highest_filled_state_shares": {"O": 0.81, "Si": 0.0, "Hf": 0.01, "Po": 0.17}, "lowest_empty_state_shares": {"O": 0.45, "Si": 0.0, "Hf": 0.04, "Po": 0.5}, "threshold_shift_V": 0.151, "largest_force_left_eV_per_angstrom": 0.121, "dopants": {"Po": {"effective_coordination_number": 4.06, "oxygen_bond_angstrom": 2.118, "share_of_its_oxygens_on_Si": 0.19, "share_of_its_oxygens_on_Hf": 0.59}}, "Si_O_Si_bridges": 44, "oxygens_on_one_Si": 8, "O_O_bonds": 0}, "structure_from_the_learned_potentials": {"cell_angstrom": [10.5, 10.5, 32.0], "elements": "O O O O O O Si O Si Si Si O O O O O Si Si Si O O O O O O Si Si Si O O O Si O O O O Si O O O O Si O O O O Si Si O O Si Si O O Si O O O O O Si Si Si Si O O O Si O O O Si O O Hf O O Hf O Hf O O O Hf O Hf O O O O Hf O Hf Hf Hf Hf O O O O O O Hf O O O Hf O Hf O O O O Hf O O Hf Hf O O O Hf O O Hf O Hf O O O Hf Hf O O O Hf Hf O O O O Hf O O Po O O Po O O O O Po Po Po O Po O O Po O O O Po O O O Po O O O O Po O O Po Po O O O", "tags": "101110011011010001010010011000100001011110010000100011110011111001010101211122122221221112212111211211222111121122221212211221122111221221112221111111111111111111111111111111111111", "positions_angstrom": [[7.77, 2.63, 10.03], [5.072, 6.774, 6.754], [5.675, 5.879, 10.156], [7.956, 4.371, 11.894], [8.715, 3.176, 20.959], [7.881, 7.636, 6.417], [1.552, 8.604, 6.759], [5.793, 8.402, 11.002], [4.105, 5.496, 10.082], [4.148, 9.952, 6.592], [8.296, 0.082, 11.936], [3.362, 6.684, 10.914], [2.979, 3.093, 6.661], [3.533, 2.066, 12.641], [3.766, 5.393, 8.484], [9.77, 1.144, 8.849], [4.413, 2.364, 6.893], [5.732, 8.997, 12.511], [8.202, 1.289, 9.252], [3.814, 4.075, 10.81], [1.189, 4.68, 8.243], [5.832, 3.13, 6.585], [1.87, 0.139, 12.434], [2.469, 7.542, 7.624], [9.342, 5.638, 5.696], [1.828, 6.754, 11.465], [3.412, 0.545, 12.122], [9.357, 4.074, 6.142], [6.7, 7.83, 8.608], [0.802, 9.751, 7.623], [1.013, 6.68, 10.082], [0.252, 5.694, 9.104], [4.373, 0.968, 6.044], [9.897, 6.681, 8.104], [2.63, 5.498, 6.161], [7.948, 6.843, 10.685], [3.447, 0.871, 9.046], [8.201, 1.666, 12.384], [9.766, 9.971, 12.291], [5.837, 2.846, 11.822], [9.706, 6.163, 12.397], [7.42, 2.819, 6.864], [1.883, 1.278, 8.862], [4.3, 4.472, 13.402], [0.444, 3.66, 6.054], [4.423, 2.023, 8.481], [1.805, 4.212, 6.786], [0.62, 0.262, 8.862], [7.154, 9.769, 12.724], [3.784, 10.035, 8.184], [9.432, 7.019, 6.563], [6.34, 7.835, 7.031], [4.504, 10.045, 12.762], [9.698, 4.881, 10.035], [6.506, 7.27, 10.104], [0.72, 9.829, 10.181], [8.34, 2.939, 5.456], [7.462, 1.465, 7.798], [5.485, 7.82, 13.582], [3.763, 0.529, 10.559], [4.351, 3.386, 12.191], [8.818, 5.592, 11.203], [2.2, 9.846, 20.581], [3.541, 6.37, 7.209], [8.438, 3.956, 7.54], [7.948, 0.063, 10.311], [2.795, 9.296, 5.886], [7.418, 2.868, 11.59], [5.598, 9.187, 6.466], [1.395, 8.159, 12.146], [0.24, 7.899, 6.02], [0.776, 9.62, 11.781], [7.74, 3.162, 24.525], [2.568, 1.822, 17.9], [2.747, 6.938, 22.342], [6.466, 1.13, 22.818], [7.739, 10.163, 24.526], [3.901, 1.408, 25.023], [7.712, 8.336, 18.554], [1.236, 6.657, 26.118], [7.783, 1.41, 26.483], [10.268, 6.659, 24.724], [10.267, 3.159, 24.726], [10.175, 4.642, 21.412], [2.53, 4.908, 26.494], [1.236, 3.157, 26.118], [3.802, 10.096, 20.706], [6.471, 8.575, 16.043], [6.3, 0.151, 20.598], [7.783, 4.91, 26.481], [6.49, 3.157, 26.112], [9.234, 10.301, 20.765], [9.153, 4.908, 25.01], [2.728, 3.04, 22.323], [8.004, 10.159, 22.345], [7.339, 2.94, 22.438], [0.09, 1.408, 26.538], [8.891, 4.932, 22.956], [9.757, 1.603, 18.727], [5.344, 1.407, 26.544], [0.498, 6.0, 14.847], [3.781, 1.406, 22.887], [1.236, 10.157, 26.118], [0.089, 4.909, 26.54], [2.49, 6.661, 24.537], [8.354, 0.756, 16.044], [2.064, 3.636, 18.675], [0.755, 6.647, 18.955], [10.125, 1.586, 20.773], [10.266, 10.157, 24.727], [4.101, 2.969, 15.951], [6.563, 5.1, 18.77], [5.014, 10.158, 24.731], [6.49, 6.657, 26.112], [2.531, 1.411, 26.495], [5.343, 8.407, 26.543], [7.591, 6.691, 22.353], [9.153, 1.408, 25.011], [4.574, 7.815, 17.832], [2.488, 3.162, 24.535], [7.741, 6.662, 24.525], [2.81, 7.12, 18.633], [9.03, 1.449, 22.812], [2.531, 8.41, 26.492], [3.902, 8.407, 25.021], [8.965, 8.317, 22.787], [0.39, 6.338, 16.812], [5.343, 4.908, 26.543], [7.782, 8.409, 26.48], [3.423, 4.944, 22.774], [4.96, 10.206, 22.396], [7.907, 7.301, 16.728], [0.089, 8.406, 26.54], [5.014, 3.158, 24.731], [6.06, 2.92, 20.74], [6.49, 10.156, 26.113], [9.154, 8.408, 25.01], [1.444, 0.756, 20.78], [0.76, 3.068, 22.136], [6.481, 8.807, 22.382], [5.015, 6.657, 24.729], [3.901, 4.907, 25.022], [2.488, 10.164, 24.536], [3.16, 3.217, 20.417], [9.568, 10.477, 17.466], [2.187, 7.194, 16.722], [1.61, 8.726, 21.685], [5.906, 8.742, 19.314], [8.931, 6.279, 20.783], [1.805, 3.461, 14.367], [5.617, 10.379, 18.087], [5.215, 5.946, 15.541], [6.74, 2.142, 15.894], [8.251, 3.958, 18.438], [2.492, 1.266, 15.946], [0.358, 3.796, 19.685], [5.17, 1.479, 19.348], [1.738, 5.44, 12.422], [6.444, 4.838, 22.34], [4.561, 8.222, 15.686], [6.737, 3.518, 14.321], [0.87, 6.312, 21.688], [3.909, 8.467, 22.96], [10.404, 7.826, 20.479], [8.988, 5.73, 17.594], [1.266, 4.458, 16.986], [7.958, 6.202, 15.043], [5.305, 5.024, 20.457], [6.269, 6.809, 20.838], [3.343, 5.166, 18.51], [0.697, 0.191, 16.327], [9.671, 8.035, 16.539], [3.179, 4.652, 15.347], [8.127, 3.509, 16.445], [6.549, 2.394, 18.075], [0.204, 4.616, 13.504], [6.432, 5.551, 13.938], [3.883, 10.328, 15.84], [1.88, 9.035, 19.21], [3.54, 6.916, 20.558]]}, "structure_after_r2SCAN": {"cell_angstrom": [10.5, 10.5, 32.0], "elements": "O O O O O O Si O Si Si Si O O O O O Si Si Si O O O O O O Si Si Si O O O Si O O O O Si O O O O Si O O O O Si Si O O Si Si O O Si O O O O O Si Si Si Si O O O Si O O O Si O O Hf O O Hf O Hf O O O Hf O Hf O O O O Hf O Hf Hf Hf Hf O O O O O O Hf O O O Hf O Hf O O O O Hf O O Hf Hf O O O Hf O O Hf O Hf O O O Hf Hf O O O Hf Hf O O O O Hf O O Po O O Po O O O O Po Po Po O Po O O Po O O O Po O O O Po O O O O Po O O Po Po O O O", "tags": "101110011011010001010010011000100001011110010000100011110011111001010101211122122221221112212111211211222111121122221212211221122111221221112221111111111111111111111111111111111111", "positions_angstrom": [[7.801, 2.65, 10.016], [5.072, 6.774, 6.754], [5.724, 5.91, 10.137], [7.994, 4.404, 11.932], [9.732, 3.623, 21.117], [7.881, 7.636, 6.417], [1.552, 8.604, 6.759], [5.878, 8.414, 11.07], [4.166, 5.491, 10.076], [4.148, 9.952, 6.592], [8.393, 0.144, 11.939], [3.397, 6.66, 10.912], [2.979, 3.093, 6.661], [3.637, 2.134, 12.688], [3.766, 5.393, 8.484], [9.77, 1.144, 8.849], [4.413, 2.364, 6.893], [5.829, 9.085, 12.552], [8.202, 1.289, 9.252], [3.971, 4.06, 10.82], [1.189, 4.68, 8.243], [5.832, 3.13, 6.585], [1.934, 0.195, 12.426], [2.469, 7.542, 7.624], [9.342, 5.638, 5.696], [1.866, 6.771, 11.46], [3.478, 0.618, 12.136], [9.357, 4.074, 6.142], [6.7, 7.83, 8.608], [0.802, 9.751, 7.623], [1.042, 6.672, 10.081], [0.252, 5.694, 9.104], [4.373, 0.968, 6.044], [9.897, 6.681, 8.104], [2.63, 5.498, 6.161], [8.003, 6.862, 10.715], [3.447, 0.871, 9.046], [8.398, 1.734, 12.358], [9.837, 9.992, 12.305], [5.981, 2.76, 11.928], [9.678, 6.217, 12.55], [7.42, 2.819, 6.864], [1.883, 1.278, 8.862], [4.639, 4.559, 13.367], [0.444, 3.66, 6.054], [4.423, 2.023, 8.481], [1.805, 4.212, 6.786], [0.62, 0.262, 8.862], [7.217, 9.918, 12.749], [3.784, 10.035, 8.184], [9.432, 7.019, 6.563], [6.34, 7.835, 7.031], [4.554, 10.087, 12.774], [9.741, 4.917, 10.108], [6.563, 7.291, 10.126], [0.75, 9.844, 10.183], [8.34, 2.939, 5.456], [7.462, 1.465, 7.798], [5.737, 7.983, 13.718], [3.795, 0.583, 10.566], [4.528, 3.424, 12.226], [8.884, 5.632, 11.292], [3.193, 10.256, 20.86], [3.541, 6.37, 7.209], [8.438, 3.956, 7.54], [7.979, 0.082, 10.333], [2.795, 9.296, 5.886], [7.533, 2.893, 11.588], [5.598, 9.187, 6.466], [1.45, 8.195, 12.119], [0.24, 7.899, 6.02], [0.849, 9.663, 11.78], [8.837, 3.572, 24.713], [3.618, 2.128, 18.154], [3.76, 7.348, 22.566], [7.542, 1.56, 23.03], [8.836, 10.573, 24.714], [4.998, 1.818, 25.21], [8.504, 8.574, 18.681], [2.333, 7.067, 26.305], [8.881, 1.82, 26.67], [11.365, 7.069, 24.911], [11.364, 3.569, 24.913], [11.178, 5.098, 21.524], [3.628, 5.318, 26.681], [2.333, 3.567, 26.306], [4.801, 10.494, 20.965], [7.245, 8.699, 16.093], [7.326, 0.409, 20.913], [8.88, 5.32, 26.668], [7.588, 3.567, 26.3], [10.295, 10.644, 20.943], [10.25, 5.318, 25.198], [3.753, 3.448, 22.522], [9.019, 10.58, 22.519], [8.39, 3.386, 22.631], [1.187, 1.818, 26.726], [9.963, 5.309, 23.129], [10.566, 1.945, 18.969], [6.441, 1.817, 26.731], [1.035, 6.324, 15.097], [4.861, 1.822, 23.059], [2.334, 10.567, 26.306], [1.186, 5.319, 26.727], [3.587, 7.071, 24.724], [9.199, 0.904, 16.428], [3.1, 3.992, 18.834], [1.62, 7.075, 19.182], [11.14, 2.025, 20.96], [11.363, 10.567, 24.915], [4.49, 3.362, 15.97], [7.48, 5.54, 18.921], [6.111, 10.568, 24.918], [7.587, 7.067, 26.299], [3.628, 1.821, 26.682], [6.44, 8.817, 26.731], [8.546, 7.103, 22.559], [10.251, 1.818, 25.198], [5.418, 8.242, 18.078], [3.586, 3.572, 24.723], [8.838, 7.072, 24.713], [3.656, 7.512, 18.884], [10.101, 1.855, 22.94], [3.628, 8.82, 26.68], [5.0, 8.817, 25.208], [10.108, 8.699, 22.881], [1.23, 6.736, 17.102], [6.44, 5.318, 26.731], [8.88, 8.819, 26.668], [4.482, 5.345, 22.919], [6.008, 10.588, 22.64], [8.683, 7.531, 16.902], [1.186, 8.816, 26.728], [6.112, 3.568, 24.918], [7.124, 3.314, 20.867], [7.588, 10.566, 26.3], [10.251, 8.818, 25.198], [2.458, 1.184, 21.024], [1.799, 3.572, 22.308], [7.588, 9.141, 22.748], [6.112, 7.067, 24.916], [4.998, 5.317, 25.21], [3.586, 10.574, 24.724], [4.228, 3.55, 20.597], [10.408, 10.706, 17.869], [3.054, 7.537, 16.931], [2.622, 9.173, 22.002], [6.776, 9.081, 19.515], [9.89, 6.735, 20.999], [1.967, 3.708, 14.552], [6.731, 10.838, 18.382], [5.66, 6.193, 15.759], [7.582, 2.256, 16.213], [9.068, 4.246, 18.58], [3.313, 1.526, 16.222], [1.4, 4.091, 19.851], [6.099, 1.842, 19.686], [1.74, 5.533, 12.511], [7.467, 5.248, 22.51], [5.282, 8.456, 15.884], [7.195, 3.686, 14.693], [1.882, 6.732, 21.945], [4.986, 8.843, 23.146], [11.338, 8.316, 20.921], [9.866, 5.949, 17.749], [2.21, 4.83, 17.166], [8.515, 6.237, 15.327], [6.245, 5.462, 20.63], [7.218, 7.244, 21.025], [4.28, 5.583, 18.835], [1.58, 0.409, 16.862], [10.433, 8.316, 16.734], [3.475, 4.912, 15.233], [9.021, 3.637, 16.612], [7.142, 2.918, 18.179], [0.337, 4.944, 13.896], [6.922, 5.651, 14.259], [4.808, 10.71, 16.095], [2.85, 9.43, 19.51], [4.529, 7.333, 20.768]]}, "run_times": ["melt and quench of 2 cells with the learned potential PET-MAD, 64 runs (180 atoms): 2,282 to 5,614 s each on 4 vCPUs (AMD EPYC, Intel Xeon).", "r²SCAN relaxation, 125 runs (180 atoms): 620 to 2,383 s each on 16 vCPUs (AMD EPYC, Intel Xeon).", "HSE06 single point, 4 runs (180 atoms): 995 to 1,113 s each on 16 vCPUs (AMD EPYC)."]}